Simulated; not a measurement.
{"formula": "CuRhF5", "space_group": "C2/c", "property": "orbital make-up of the electronic states", "method": {"name": "r²SCAN+U+rVV10 (U = 3 eV on Cu), with Löwdin's projections of the states", "program": "our DFT code", "known_error": "In our tests on eleven compounds of Cr to Ni, VASP's U, which acts on other orbitals than our DFT code's, gave the d states 1 to 9 points more of the valence edge, in one made the lowest empty state another band's, and moved the d states' centre up by up to 0.4 eV and the anion's p down by up to 0.6 in the five where those were compared, while another choice of orbitals often changes a share by 10 to 60% of itself."}, "notes": ["Our DFT code projects the states on free atoms' orbitals, made orthogonal by Löwdin's method, and our own script averages over energy, so counts and shares are approximate.", "A shell's centre is the mean energy of the middle 80% of its filled states, over all its element's atoms, and its marks are the means around their 10% and 90% points. Its count includes its share of the bonds, so a formally empty shell has one too.", "What a shell has below the lowest energy that is counted, as in the 2s bands of N, O and F, is left out, so its count can be short.", "Energies are from the valence-band top, and states are counted down to −12 eV. A shell may have gaps between its marks, so its centre is a mean and needn't be a level. Weight in a distant band can pull a mark far out, and the centre too.", "The U lowers the filled states of the shell that it acts on and raises the empty ones, so these figures depend on its size.", "The shares of the highest filled and the lowest empty state are means over any states that are degenerate with them. Those within 0.3 eV can differ, since a flatter band nearby can outweigh that state.", "The rest of the states lies in shells that aren't named, such as most elements' outer s, or in no orbital, as between the atoms. Most metals' empty p shells aren't projected on, so their neighbours' counts and shares take in part of that weight.", "The remaining notes are on the crystal's structure and ground state.", "In our tests on five chlorides and bromides, the gap in r²SCAN with a U was up to 1.5 eV too narrow. We have tested no fluoride, whose gap may be several eV too narrow.", "r²SCAN+U+rVV10 can choose the wrong magnetic order, or give one to a crystal that really has none.", "Where Cu is beyond divalent, the gap and the moments can be false: r²SCAN with a U gave both to LaCuO₃, whose films are paramagnetic metals (Wang et al., arXiv:2504.07369, 2025)."], "caution": "The crystal's structure or ground state is in some doubt; see the notes after the results.", "structure": {"cell": {"a": 5.656, "b": 8.923, "c": 7.09, "beta": 105.01}, "sites": [["Cu", "4e", 0, 0.46, 0.25], ["Rh", "4a", 0, 0, 0], ["F", "4e", 0, 0.097, 0.25], ["F", "8f", 0.1712, 0.4051, 0.953], ["F", "8f", 0.2161, 0.1597, 0.6439]], "relaxed_in": "r²SCAN+U+rVV10 (U = 3 eV on Cu)", "starting_structure": "a calculated one from the Alexandria database"}, "values": {"filled_shells": {"Cu 3d": {"electrons_per_atom": 9.1, "centre_eV": -4.4, "lower_mark_eV": -6.8, "upper_mark_eV": -2.6}, "Rh 4d": {"electrons_per_atom": 7.1, "centre_eV": -2.04, "lower_mark_eV": -6.6, "upper_mark_eV": -0.3}, "F 2p": {"electrons_per_atom": 5.6, "centre_eV": -4.64, "lower_mark_eV": -6.6, "upper_mark_eV": -2.4}}, "shares_within_0.3_eV_of_the_valence_band_top_percent": {"Rh 4d": 70, "F 2p": 28, "Cu 3d": 1, "the rest": 1}, "shares_within_0.3_eV_of_the_conduction_band_bottom_percent": {"Cu 3d": 77, "F 2p": 19, "Rh 4d": 2, "the rest": 2}, "shares_of_the_highest_filled_state_percent": {"Rh 4d": 68, "F 2p": 30, "Cu 3d": 1, "the rest": 1}, "shares_of_the_lowest_empty_state_percent": {"Cu 3d": 79, "F 2p": 17, "Rh 4d": 1, "the rest": 3}, "other_spins_edge_below_the_valence_band_top_eV": 0.02, "other_spins_edge_above_the_conduction_band_bottom_eV": 0.81, "top_and_bottom_have_opposite_spins": false}, "ground_state": {"method": "r²SCAN+U+rVV10", "program": "our DFT code", "energy_above_hull_meV_per_atom": 134, "magnetic_order": "ferromagnetic", "kind_of_order_is_decided_in_this_method": false}, "notes_on_the_results": {"notes": ["The remaining notes are on the crystal's structure and ground state.", "The magnetic order is undecided, since the lowest states are too close to rank with confidence.", "The electrons with a U may settle in several states, and this is the lowest that a search found in this cell."]}, "run_times": {"this_property": ["Our DFT code, r²SCAN+U+rVV10 single point with density of states (14 atoms, 144 k-points, 1,152-point k-mesh for the density of states, spin-polarised): 60 s on 16 vCPUs (AMD EPYC)."]}}